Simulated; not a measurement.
{"formula": "TeO2", "space_group": "P4_12_12", "property": "doping limits", "method": {"name": "r²SCAN supercells of the charged native defects, at one k-point, corrected for their size, and set against HSE06's band edges", "program": "VASP 6.6.1, with our DFT code for the band edges and the permittivity, and pydefect 0.10.1 for the correction", "known_error": "Where two crystals' limits differed by 0.75 eV or more, the one with the lower value had reached the higher measured carrier density in 26 of 26 p-type pairs, mostly against three oxides, and 36 of 47 n-type ones, and in wide gaps the limits can be too hopeful by 0.7 eV or more."}, "notes": ["The limits are from vacancies of Te and O; interstitial Te and O; the antisites O on Te and Te on O. Net charges are in brackets, with any spin. With its electrons paired, each is taken at its usual charges, or, if it has none, at growing charges of both signs, up to one that is too great for it, and beyond 4 only as far as its ions' full charges lead. Unpaired electrons are tried where one of those states has a level for them. A listed state needn't be the defect's stable one anywhere in the gap, and at a high charge may include carriers that the host traps beside it. The supercell has 48 atoms, and its images lie 9.7 Å apart. There, at one mean-value k-point, away from Γ, VASP relaxed 66 defect structures with PBEsol, and then, with r²SCAN, each defect's best at each charge that it held. A relaxation stops, often at its first step in the second functional, once it is predicted to gain under 4 meV more in the first or 8 meV in the second, and that gain is counted. One that runs out of steps may have up to 50 meV left. The size correction (after Kumagai and Oba) uses a static permittivity of 20 to 24 by axis.", "A limit is the Fermi level at which the first of these native defects costs nothing, and says nothing of whether a dopant dissolves or is shallow.", "The remaining notes are on the crystal's structure and ground state.", "The gap in r²SCAN is typically 20 to 30% too narrow, by our tests."], "caution": "Some of these results are doubtful; see the notes after them.", "values": {"host_band_gap_eV": 4.16, "p_type_limit_above_valence_band_eV": null, "n_type_limit_below_conduction_band_eV": null, "growth_for_these_limits": "the best for each doping"}, "structure": {"cell": {"a": 4.845, "c": 7.704}, "sites": [["Te", "4a", 0.0299, 0.0299, 0], ["O", "8b", 0.1389, 0.262, 0.184]], "relaxed_in": "r²SCAN", "starting_structure": "a calculated one from the Materials Project"}, "ground_state": {"method": "r²SCAN", "program": "our DFT code", "energy_above_hull_meV_per_atom": 0, "magnetic_order": "none"}, "notes_on_the_results": {"notes": ["Aligned by the mean electrostatic potential, HSE06's valence-band top lies 0.50 eV below r²SCAN's, and its conduction-band bottom 0.25 eV above r²SCAN's, whose gap is 3.40 eV with the supercell's settings. These values leave out spin–orbit coupling, which narrows the ground state's gap by 0.09 eV. HSE06 can make a gap this wide too narrow, and both limits too hopeful. In our tests the limits were up to 0.7 eV too hopeful in main-group oxides and nitrides, and the gaps fell shortest in salts, while those of titanates and a tantalate were about right. The chemical potentials are bounded by the crystal's competing phases, calculated in our DFT code with r²SCAN at 0 K, and by O₂ at 1000 K and 1 bar, with free energies from CODATA and the NIST-JANAF tables. Any lower form of its own formula is ignored.", "p-type limit: not settled, since the whole cell rearranged around one form of interstitial Te (6+), one form of interstitial Te (4+), Te on O (4+) and Te on O (6+), which might pin first. The structures that did settle put it at 1.10 eV or more, counted from the valence-band top into the gap. With the Fermi level at that value, the O vacancy (2+) costs nothing. This is with chemical potentials, counted from the elements at 0 K, of −0.97 eV for Te and −1.10 eV for O, in equilibrium with O₂ gas at 1000 K and 1 bar.", "In that growth, with the Fermi level at the valence-band top, the formation energies, in the order in which the donors would pin it, are −2.19 eV for the O vacancy (2+), −3.41 eV for interstitial Te (4+), −3.25 eV for interstitial Te (6+), −0.93 eV for interstitial Te (3+, spin 1/2), −0.27 eV for the O vacancy (+, spin 1/2), −0.11 eV for Te on O (3+, spin 1/2), 1.04 eV for Te on O (2+) and 3.27 eV for Te on O (+, spin 1/2). Where a defect costs more at a greater charge, by these energies it never takes that charge with the Fermi level in the gap. For O on Te (2+) and O on Te (4+) there is only a rough estimate from PBEsol, by which each would pin the Fermi level later. Around the O vacancy (2+), its 2 nearest Te (at first 1.88 to 2.13 Å away) move by 0.2 to 0.7 Å outwards.", "n-type limit: not settled, since the whole cell rearranged around O on Te (6−), which might pin first. The structures that did settle put it at 1.09 eV or more, counted from the conduction-band bottom into the gap. With the Fermi level at that value, the Te vacancy (4−) costs nothing. This is with chemical potentials, counted from the elements at 0 K, of 0.00 eV for Te and −1.58 eV for O, in equilibrium with elemental Te.", "In that growth, with the Fermi level at the conduction-band bottom, the formation energies, in the order in which the acceptors would pin it, are −4.34 eV for the Te vacancy (4−), −1.95 eV for interstitial O (2−), −1.71 eV for the Te vacancy (3−, spin 1/2), −1.07 eV for O on Te (4−), 0.45 eV for O on Te (3−, spin 1/2), 1.07 eV for Te on O (2−), 2.92 eV for O on Te (2−), 2.40 eV for Te on O (−, spin 1/2) and 5.20 eV for O on Te (−, spin 1/2). For Te on O (4−) there is only a rough estimate from PBEsol, by which it would pin the Fermi level later. Around the Te vacancy (4−), its 4 nearest O (at first 1.88 to 2.13 Å away) move about 0.25 Å outwards.", "Interstitial Te (5+) is left out, since it doesn't hold that charge here, and takes electrons from the valence band or from distant atoms. The Te vacancy (5−) is left out, since it doesn't hold that charge here, and gives electrons to the conduction band or to distant atoms. Whether a defect holds a charge was tested only in PBEsol or r²SCAN, so a state that is left out might be held with the Fermi level between r²SCAN's band edge and HSE06's.", "Another form of this crystal is 1 meV per atom lower, so this one may be unstable to a distortion that this supercell can't hold.", "The remaining notes are on the crystal's structure and ground state.", "The crystal's relaxation began in space group P2_12_12_1 with 12 atoms in the primitive cell, and ended within 0.03 Å of the higher symmetry of space group P4_12_12."]}, "run_times": {"this_property": ["Our DFT code, r²SCAN single point, 2 runs (12 atoms): 14 s (75 k-points) and 18 s (216 k-points) on 4 vCPUs (AMD EPYC).", "Our DFT code, HSE06 single point with band energies (12 atoms, 32 k-points, bands at 3 k-points): 34 s on 16 vCPUs (AMD EPYC).", "Our DFT code, r²SCAN single point with band energies (12 atoms, 96 k-points, bands at 4 k-points): 7 s on 4 vCPUs (AMD EPYC).", "Our DFT code, r²SCAN DFPT Γ-point phonons, permittivity and Born charges with their ground state (12 atoms, 75 k-points, further k-points of its own for the field's response): 28 s on 16 vCPUs (AMD EPYC).", "pydefect, finite-size charge corrections, 83 runs: 2 to 3 s each on 4 vCPUs (AMD EPYC), summing to 3.3 min.", "Our DFT code, r²SCAN DFPT permittivity and Born charges with their ground state (12 atoms, 75 k-points, further k-points of its own for the field's response): 7 s on 16 vCPUs (AMD EPYC).", "Our DFT code, RPA@r²SCAN dielectric matrix at one q-point with its ground state (12 atoms, 4 k-points, 754 empty bands, 150 eV screening cutoff): 18 s on 16 vCPUs (AMD EPYC).", "Our DFT code, DD-RSH-CAM single point (12 atoms, 32 k-points): 24 s on 16 vCPUs (AMD EPYC).", "Our DFT code, DD-RSH-CAM's screened stand-in single point with band energies (12 atoms, 32 k-points, bands at 3 k-points): 47 s on 16 vCPUs (AMD EPYC).", "Its runs, timed or not, include those on the perfect crystal, and any on an element, but not those behind its hull of competing phases."]}}